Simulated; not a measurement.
{"formula": "YbPO4", "space_group": "I4_1/amd", "property": "a calculation that gave no result", "of": "the optical frequencies, with the atoms that move in each", "method": {"name": "lattice dynamics at Γ, starting from the crystal as relaxed in B3LYP", "program": "our DFT code", "in_general": "The harmonic frequencies at the zone centre of the primitive cell are calculated in the ground state's own method and magnetic order, for a metal or an insulator. They leave out the longitudinal shift, anharmonicity and the rest of the zone, so they can't show that a crystal is stable. Against 15 or more crystals' measurements, r²SCAN's and HSE06's highest frequency was typically 2 or 3% off, more if soft. Our DFT code gives the force constants, or VASP the forces on displaced atoms, from which our own scripts take them. The scripts impose the crystal's symmetry and the acoustic sum rule, and find the modes."}, "notes": ["Its times may leave out other runs that it had begun."], "structure": {"origin_choice": 2, "cell": {"a": 6.886, "c": 6.021}, "sites": [["Yb", "4a", 0, 0.75, 0.125], ["P", "4b", 0, 0.25, 0.375], ["O", "16h", 0, 0.0754, 0.2145]], "relaxed_in": "B3LYP", "starting_structure": "a measured one from the Crystallography Open Database"}, "notes_on_the_results": {"notes": ["The electrons, or their response, did not reach self-consistency."]}, "run_times": {"this_calculation": ["Our DFT code, B3LYP DFPT Γ-point phonons with their ground state, stopped by an error, 2 runs (24 atoms, 18 k-points, spin-polarised): 9.3 to 26 min each on 32 vCPUs."]}}